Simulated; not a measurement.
{"formula": "Y4Hf3O12", "space_group": "P-1", "property": "point defect", "of": {"defect": "F on O's site", "site": ["O", "2i", 0.476, 0.1161, 0.4106]}, "method": {"name": "r²SCAN supercell at one k-point, searched from several starting structures in PBEsol, relaxed in VASP, given its energies by single points in our DFT code, corrected for its size, and set against HSE06's band edges", "program": "VASP 6.6.1 for the supercells' structures, with our DFT code for their energies, our DFT code for the band edges and the permittivity, and pydefect 0.10.1 for the correction", "known_error": "Twenty donors' levels were 0.15 eV from measured ones on average, but the seven deeper than 0.1 eV were 0.4 off and the worst 1.4; formation energies were 0.5 eV off for Schottky and Frenkel pairs, nearly all in halides, and a like calculation of neutral oxygen vacancies was 0.8 eV off. All those tests but the oxygen vacancies' had VASP's energies for the supercells, and not our DFT code's. The cells weren't relaxed again in our DFT code, which would usually change the energies only slightly."}, "notes": ["The remaining notes are on the crystal's structure and ground state.", "The gap in r²SCAN is typically 20 to 30% too narrow, by our tests."], "caution": "Some of these results are doubtful; see the notes after them.", "structure": {"cell": {"a": 6.336, "b": 6.432, "c": 12.714, "alpha": 99.26, "beta": 99.21, "gamma": 99.31}, "sites": [["Y", "2i", 0.1139, 0.1332, 0.4016], ["Y", "2i", 0.1909, 0.3888, 0.6822], ["Y", "2i", 0.2045, 0.3902, 0.1815], ["Y", "2i", 0.358, 0.6951, 0.9483], ["Hf", "2i", 0.1073, 0.1426, 0.9055], ["Hf", "2i", 0.3525, 0.6708, 0.4476], ["Hf", "2i", 0.4911, 0.9929, 0.7467], ["O", "2i", 0.0647, 0.8337, 0.9622], ["O", "2i", 0.0698, 0.4129, 0.8426], ["O", "2i", 0.0916, 0.8182, 0.4615], ["O", "2i", 0.0952, 0.4338, 0.343], ["O", "2i", 0.1796, 0.0545, 0.7165], ["O", "2i", 0.1851, 0.0328, 0.2039], ["O", "2i", 0.3132, 0.402, 0.028], ["O", "2i", 0.3287, 0.423, 0.534], ["O", "2i", 0.4223, 0.076, 0.9046], ["O", "2i", 0.4263, 0.7005, 0.2944], ["O", "2i", 0.4273, 0.6835, 0.7783], ["O", "2i", 0.476, 0.1161, 0.4106]], "relaxed_in": "r²SCAN", "starting_structure": "a guess, made by putting other elements into another crystal's structure, and relaxing or resizing it with learned potentials"}, "values": {"host_band_gap_eV": 6.12, "stable_charges": [1], "further_charges_may_be_stable": true, "transition_levels": [], "formation_energy_with_fermi_level_at_valence_band_top_eV": {"+1": -3.88}, "formation_energy_with_fermi_level_in_mid_gap_eV": -0.82, "growth_for_these_energies": {"favours_the_defect": "most", "chemical_potentials_from_elements_at_0_K_eV": {"F": -5.77, "O": -5.73}, "in_equilibrium_with": ["solid Y₂Hf₄O₁₁ from our own calculations", "solid Hf₆O (structure by analogy)", "solid YOF from the Materials Project"]}}, "ground_state": {"method": "r²SCAN", "program": "our DFT code", "energy_above_hull_meV_per_atom": 10, "magnetic_order": "none"}, "notes_on_the_results": {"notes": ["Charges from +1 to −1 were calculated, in a supercell of 114 atoms whose images lie 9.7 Å apart. There, at one mean-value k-point, away from Γ, VASP relaxed 13 defect structures with PBEsol, and then, with r²SCAN, the best at each charge that the defect held. A relaxation stops, often at its first step in the second functional, once it is predicted to gain under 4 meV more in the first or 8 meV in the second, and that gain is counted. One that runs out of steps may have up to 50 meV left. The size correction (after Kumagai and Oba) uses a static permittivity of 17 to 21 by axis. Of three sites it is on the one that is lowest at a charge of +1, by 0.14 and 0.15 eV in PBEsol. Its other charges were started only there, and on another site its levels may differ. Of the twelve sites that O has, only three were calculated.", "Aligned by the mean electrostatic potential, HSE06's valence-band top lies 0.73 eV below r²SCAN's, and its conduction-band bottom 0.34 eV above r²SCAN's, whose gap is 5.05 eV with the supercell's settings. These values leave out spin–orbit coupling, which hardly changes the ground state's gap. Unless it is said below, a deep level stays put while those edges move, so its depth changes by that edge's shift.", "The formation energies and levels are from single points in our DFT code with r²SCAN, at the same k-point, on the structures that VASP relaxed: the perfect cell's and the defect's at charges of +1, 0 and −1, and also as the trapped electron distorts it. The elements' energies are our DFT code's too, as the chemical potentials are. The structures, the spins, the orbitals that decide which states count and the relaxation that follows a capture are VASP's. So are r²SCAN's own gap and band edges above.", "At a charge of +1, it has 2 Hf at 2.21 Å, 1 Y at 2.42 Å and 1 O at 2.62 Å, where O had 2 Hf at 2.06 to 2.10 Å, 1 Y at 2.30 Å and 1 O at 2.70 Å. At a charge of −1, it has 2 Hf at 2.20 to 2.37 Å, 1 Y at 2.38 Å and 2 O at 2.66 Å, where O had 2 Hf at 2.06 to 2.10 Å, 1 Y at 2.30 Å and 2 O at 2.70 to 2.78 Å.", "The following capture's numbers are only for information, and aren't settled, since the energy of one of its two charges isn't. At a charge of −1 the defect can capture a hole from the valence-band top, which frees 5.00 eV. The atoms then move, by 4.5 amu^½ Å in mass-weighted distance, and give 1.24 eV to phonons, so the emission peaks at 3.76 eV. Of that relaxation, 0.26 eV is the correction for the cell's size, mostly for the ions' polarisation beyond it. The motion and its forces are only those within the cell. By the forces that set off that motion, the phonons' mean energy is 49 meV, and so the Huang–Rhys factor is 25. That makes the band 0.58 eV wide at half its height in the cold, and 0.68 eV at 300 K. The two states' parabolas cross 2.9 eV up, which is the classical barrier to capture without light. Any error in HSE06's gap passes into these energies. This capture is at the level (0/−1), 5.00 eV above the valence-band top and 1.12 eV below the conduction-band bottom. That isn't among the levels above, since the state at a charge of 0 misses being stable by 0.04 eV where it comes nearest. In that state, with one unpaired electron and 40% of the atoms' spin on one Hf, it has 2 Hf at 2.22 to 2.30 Å, 1 Y at 2.38 Å and 2 O at 2.65 to 2.68 Å, where O had 2 Hf at 2.06 to 2.10 Å, 1 Y at 2.30 Å and 2 O at 2.70 to 2.78 Å.", "At a charge of −1, but for the move of the conduction-band bottom to HSE06's, electrons are bound hardly more deeply than in the perfect crystal, if at all, and may lie on the host. So that charge isn't counted. Whether a charge more negative than +1 is stable isn't known, since that turns on an energy that this method can't give.", "These numbers aren't settled, and are only for information. With the Fermi level at the valence-band top, the formation energy came out at 1.20 eV at a charge of 0 and 6.20 eV at −1. Counted from the valence-band top, the runs put the level (+1/−1) at 5.04 eV.", "F₂ and O₂ are taken as no richer than at 1000 K and 1 bar, and all else is at 0 K. With the Fermi level less than 3.88 eV above the valence-band top its energy is below zero, so it would form until it had pushed the Fermi level back.", "Only the nearest neighbours are listed, so longer bonds may be left out. HSE06 often makes so wide a gap too narrow, by a few tenths of an eV or, in the widest, by over 2 eV, so levels may lie further from one edge or both than is given, and one just inside the true gap may be missed. The edges' error also passes into the formation energies of charged states, and of those with a shallow or localised carrier.", "The remaining notes are on the crystal's structure and ground state.", "The crystal lies 10 meV per atom above another structure of this formula, one from our own calculations in space group P-1 too but with its atoms arranged differently."]}, "run_times": {"this_property": ["Our DFT code, r²SCAN single point (38 atoms, 24 k-points): 10 s on 16 vCPUs (AMD EPYC).", "Our DFT code, HSE06 single point with band energies (38 atoms, 12 k-points, bands at 6 k-points): 7.8 min on 16 vCPUs (AMD EPYC).", "Our DFT code, r²SCAN single point with band energies (38 atoms, 50 k-points, bands at 4 k-points): 20 s on 16 vCPUs (Intel Xeon).", "Our DFT code, r²SCAN DFPT Γ-point phonons, permittivity and Born charges with their ground state (38 atoms, 24 k-points, further k-points of its own for the field's response): 3.6 min on 16 vCPUs (AMD EPYC).", "pydefect, finite-size charge corrections, 20 runs: 2 to 5 s each on 4 vCPUs (AMD EPYC), summing to 56 s.", "Our DFT code, r²SCAN single point, 5 runs (114 atoms, 1 k-point): from 39 s to 3.0 min (spin-polarised) on 4 vCPUs (Intel Xeon), summing to 10 min.", "Our DFT code, r²SCAN single point with band energies (38 atoms, 50 k-points, bands at 13 k-points): 3.6 min on 4 vCPUs (Intel Xeon).", "Its runs, timed or not, include those on the perfect crystal, and any on an element, but not those behind its hull of competing phases."]}}